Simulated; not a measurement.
{"formula": "FeNiPt2", "space_group": "Pmmm", "property": "magnetic moments under pressure", "method": {"name": "r²SCAN, from cells of slightly less and more volume with the shape and atoms relaxed, at 0 K", "program": "dft", "known_error": "In our tests of r²SCAN on three strongly magnetic metals, the net moment's fall with pressure was within 12% of the measured one in two of them, but three times too small in YFe₂, and in 29 crystals whose d ln m/d ln V was 1 or more, another meta-GGA found no magnetic order in half, and typically differed by a factor of two in the rest."}, "notes": ["The values leave out spin–orbit coupling.", "The remaining notes are on the crystal's structure and ground state.", "r²SCAN puts the magnetic metals Cr, Fe and Co too low in energy beside many of their compounds, so one that has been made can seem unstable, most of all where that element is among its competing phases.", "r²SCAN can give a metal moments that are too large, or that the real one lacks, and can choose the wrong order."], "caution": "The crystal's structure or ground state is in some doubt; see the notes after the results.", "structure": {"cell": {"a": 2.72, "b": 3.633, "c": 5.478}, "sites": [["Fe", "1a", 0, 0, 0], ["Ni", "1c", 0, 0, 0.5], ["Pt", "2t", 0.5, 0.5, 0.2536]], "relaxed_in": "r²SCAN", "starting_structure": "a calculated one from the Alexandria database"}, "values": {"log_moment_slope_with_log_volume": 0.49, "hydrostatic_bulk_modulus_GPa": 223}, "ground_state": {"method": "r²SCAN", "program": "dft", "energy_above_hull_meV_per_atom": 38, "magnetic_order": "ferromagnetic"}, "notes_on_the_results": {"notes": ["With 2% less and more volume (steps of 0.02 in ln V), and the shape and atoms relaxed, in the same magnetic order, the pressure changes by +4.67 and −4.24 GPa, which is a bulk modulus of 223 GPa. Each 1% of volume changes a by 0.30%, b by 0.38% and c by 0.33%.", "The integral of the spin density's size, which is 1.35 μB per atom, changes by −1.02% when squeezed and by +0.95% when stretched, so d ln m/d ln V is 0.49. The net moment changes by −0.044 and +0.041 μB per formula unit.", "The remaining notes are on the crystal's structure and ground state.", "The crystal lies 38 meV per atom above another structure of this formula, one from the Materials Project in space group P4/mmm."]}, "run_times": {"this_property": ["r²SCAN relaxation in a fixed cell, 8 runs (4 atoms, 3,900 k-points, spin-polarised): from 13 s (1 step) to 62 s (3 steps) on 16 vCPUs, summing to 3.6 min."]}}